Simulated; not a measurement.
{"formula": "RhPtZn4Ge2", "space_group": "P-6m2", "property": "optical response and colour of a metal", "method": {"name": "r²SCAN", "program": "dft", "known_error": "In our tests on 21 metals, its reflectance near 633 nm missed the measured one by 4 percentage points in the median, but by 19 to 28 in copper, TiN and AuAl₂, and in an earlier test by 38 in VN."}, "notes": ["The spectrum is that of independent particles, without local fields or spin–orbit coupling. The free electrons' damping isn't calculated, but taken as 0.1 eV. The transitions between bands are smeared by 0.1 eV, and their lifetimes, which would smooth peaks and dips, are left out.", "A reflectance is a flat surface's at normal incidence, and the colour is that of its mirror reflection in daylight. They and ε are means over polarisations. The film is free-standing and has that mean ε, and the sunlight is AM1.5G. The sphere is far smaller than the wavelength, and a value for a range is a mean over photon energy.", "The lowest plasmon is taken as the first energy at which ε₁ rises through zero with an ε₂ under 2, or under 5 if that zero is sharp. The strongest peak of energy loss can lie far higher. Over 8 eV ε₁ often grazes zero, so the plasmon can be many eV wide, and another zero could have counted. Its energy hasn't been tested against measurement."], "structure": {"cell": {"a": 4.208, "c": 8.087}, "sites": [["Rh", "1a", 0, 0, 0], ["Pt", "1d", "1/3", "2/3", 0.5], ["Zn", "2g", 0, 0, 0.3194], ["Zn", "2h", "1/3", "2/3", 0.1703], ["Ge", "1e", "2/3", "1/3", 0], ["Ge", "1f", "2/3", "1/3", 0.5]], "relaxed_in": "r²SCAN", "starting_structure": "a calculated one from the Open Quantum Materials Database"}, "values": {"unscreened_plasma_energy_of_free_electrons_eV": 4.84, "least_unscreened_plasma_energy_over_polarisations_eV": 1.89, "polarisation_of_plasmon_and_onset": "across c", "lowest_plasmon_eV": 16.89, "interband_onset_eV": null, "reflectance_percent": {"450 nm": 52, "550 nm": 53, "633 nm": 53, "650 nm": 53}, "permittivity_at_633_nm": {"ε1": 6.5, "ε2": 21}, "interband_ε2": {"0.5 eV": 31, "0.75 eV": 22, "1 eV": 17, "1.25 eV": 21, "1.5 eV": 18, "2 eV": 21, "3 eV": 13, "5 eV": 11}, "colour_CIELAB": {"L*": 78, "a*": -1, "b*": 0, "C*": 1}, "sunlight_absorbed_by_an_opaque_piece_percent": 45, "daylight_through_a_10_nm_film_percent": 21, "width_of_hyperbolic_range_eV": 0.0, "absorption_of_a_small_sphere_in_water_um2_per_um3": {"400 to 700 nm": 12, "700 to 1350 nm": 4.2}, "mean_interband_ε2_from_800_to_2500_nm": 20}, "ground_state": {"method": "r²SCAN", "program": "dft", "energy_above_hull_meV_per_atom": 71, "magnetic_order": "none"}, "notes_on_the_results": {"notes": ["The free electrons' plasma energy is 4.84 eV (5.8 across c and 1.9 along c). The plasmon is given for light polarised across c, where the crystal conducts best. That polarisation's ε₁ first rises through zero at 1.70 eV, but with an ε₂ of 23 that is too damped to count as a plasmon. The lowest zero that is sharp, or has little loss, is the plasmon at 16.89 eV.", "Up to 8 eV, the mean ε₂ of the transitions between bands has a local peak of 22 at 2.4 eV. For light polarised across c, the ε₂ of the transitions between bands is already over 1 at 0.3 eV, the lowest energy that is looked at, so no onset is given. A clear window, in which it stays under 1 just above the plasmon, is looked for only where the plasmon lies under 5 eV.", "At 633 nm, depending on the polarisation, it reflects 56% across c and 47% along c, a contrast of 9 points.", "The absorption of a small sphere of it in water has no strong, clear peak between 0.5 and 5 eV, but rises to 44 μm² per μm³ by 5 eV. The sphere's plasmon needs ε₁ near −3.5 and a small ε₂.", "From 2.29 eV to 4.54 eV, ε₁ is negative for one polarisation and positive for another, and that is the widest of several such stretches. But to count as hyperbolic it has to be larger in size than ε₂ in both, and no such range is 0.05 eV wide. Within that stretch it comes nearest at 3.08 eV, where ε is −5.6 + 13i across c and 11 + 9.9i along c."]}, "run_times": {"this_property": ["r²SCAN single point with independent-particle optics (8 atoms, 600 k-points, 105 bands, k·p interpolation between the k-points): 1.7 min on 4 vCPUs (AMD EPYC)."]}}